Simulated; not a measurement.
{"formula": "TiWC2", "space_group": "R-3m", "property": "optical response and colour of a metal", "method": {"name": "r²SCAN", "program": "dft", "known_error": "In our tests on 21 metals, its reflectance near 633 nm missed the measured one by 4 percentage points in the median, but by 19 to 28 in copper, TiN and AuAl₂, and in an earlier test by 38 in VN."}, "notes": ["The spectrum is that of independent particles, without local fields or spin–orbit coupling. The free electrons' damping isn't calculated, but taken as 0.1 eV. The transitions between bands are smeared by 0.1 eV, and their lifetimes, which would smooth peaks and dips, are left out.", "A reflectance is a flat surface's at normal incidence, and the colour is that of its mirror reflection in daylight. They and ε are means over polarisations. The film is free-standing and has that mean ε, and the sunlight is AM1.5G. The sphere is far smaller than the wavelength, and a value for a range is a mean over photon energy. The dip is the lowest clear local minimum from 390 to 750 nm, and its place is only rough.", "The lowest plasmon is taken as the first energy at which ε₁ rises through zero with an ε₂ under 2, or under 5 if that zero is sharp."], "structure": {"cell": {"a": 3.059, "c": 15.089}, "sites": [["Ti", "3a", 0, 0, 0], ["W", "3b", 0, 0, 0.5], ["C", "6c", 0, 0, 0.2504]], "relaxed_in": "r²SCAN", "starting_structure": "a calculated one from the Alexandria database"}, "values": {"unscreened_plasma_energy_of_free_electrons_eV": 5.65, "least_unscreened_plasma_energy_over_polarisations_eV": 4.9, "polarisation_of_plasmon_and_onset": "across c", "lowest_plasmon_eV": null, "interband_onset_eV": null, "reflectance_percent": {"450 nm": 38, "550 nm": 40, "633 nm": 47, "650 nm": 50}, "permittivity_at_633_nm": {"ε1": -1.6, "ε2": 11}, "dip_in_reflectance": {"wavelength_nm": 450, "reflectance_percent": 38}, "interband_ε2": {"0.5 eV": 73, "0.75 eV": 71, "1 eV": 45, "1.25 eV": 21, "1.5 eV": 16, "2 eV": 11, "3 eV": 12, "5 eV": 11}, "plasmonic_quality_−ε1/ε2_at_633_nm": 0.14, "colour_CIELAB": {"L*": 71, "a*": 3, "b*": 3, "C*": 4}, "sunlight_absorbed_by_an_opaque_piece_percent": 40, "daylight_through_a_10_nm_film_percent": 37, "width_of_hyperbolic_range_eV": 0.0, "absorption_of_a_small_sphere_in_water_um2_per_um3": {"400 to 700 nm": 16, "700 to 1350 nm": 5.7}, "mean_interband_ε2_from_800_to_2500_nm": 46}, "ground_state": {"method": "r²SCAN", "program": "dft", "energy_above_hull_meV_per_atom": 110, "magnetic_order": "none"}, "notes_on_the_results": {"notes": ["The free electrons' plasma energy is 5.65 eV (6.0 across c and 4.9 along c). The plasmon is given for light polarised across c, where the crystal conducts best. That polarisation's ε₁ first rises through zero at 2.08 eV, but with an ε₂ of 11 that is too damped to count as a plasmon. That polarisation has no plasmon up to 24 eV.", "Up to 8 eV, the mean ε₂ of the transitions between bands has local peaks of 75 at 0.6 eV and 21 at 3.5 eV. For light polarised across c, the ε₂ of the transitions between bands is already over 1 at 0.3 eV, the lowest energy that is looked at, so no onset is given.", "At 633 nm, depending on the polarisation, it reflects 49% across c and 43% along c, a contrast of 6 points.", "Between 0.5 and 5 eV, a small sphere of it in water absorbs with its most prominent peak at 2.01 eV, where its cross-section for each volume is 18 μm² per μm³ and ε is −1.3 + 12i for the polarisation that absorbs most. By 5 eV that cross-section has risen further, to 38. The sphere's plasmon needs ε₁ near −3.5 and a small ε₂.", "From 3.77 eV to 4.27 eV, ε₁ is negative for one polarisation and positive for another, and that is the widest of several such stretches. But to count as hyperbolic it has to be larger in size than ε₂ in both, and no such range is 0.05 eV wide. Within that stretch it comes nearest at 3.92 eV, where ε is −0.89 + 14i across c and 0.88 + 13i along c.", "The remaining notes are on the crystal's structure and ground state.", "The crystal lies 110 meV per atom above another structure of this formula, one from our own calculations in space group P6_3/mmc."]}, "run_times": {"this_property": ["r²SCAN single point with independent-particle optics (4 atoms, 1,372 k-points, 44 bands, k·p interpolation between the k-points): 41 s on 4 vCPUs (Intel Xeon)."]}}